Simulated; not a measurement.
{"formula": "LaRhSn3", "space_group": "P2/m", "property": "relaxed structure and formation energy", "method": {"name": "r²SCAN", "program": "dft", "known_error": "On alloys and other crystals with few anions or none in our tests, it missed measured formation enthalpies by 0.05 eV per atom and volumes by 1.5% on average. Its competing phases and elements may have used any of our builds. Put on one zero, their energies agreed within 0.13 meV per atom in nine of ten, but about one magnetic run in fifty ended in another state."}, "notes": ["A learned potential took the relaxation's first steps, and DFT finished it. No distortion of lower symmetry was looked for, except any that an order of spins or orbitals brings, so the crystal may be unstable against one.", "The values with spin–orbit coupling rest on a further run, with no atom moved. All the others leave it out.", "The hull is built from a list of measured and predicted phases of these elements, in the same method. Most of those were relaxed by a learned potential and then loosely by DFT, which in a few left the potential's cell as it was.", "In our tests the cohesive energies of 22 transition metals missed by 0.4 eV per atom on average, and a compound carries its elements' errors in proportion.", "The states at the Fermi level are averaged over about 0.1 eV.", "A label such as Sn1 counts that element's sites, in the structure's order.", "The formation energy is relative to double hcp La, fcc Rh and grey Sn.", "r²SCAN puts grey tin, the reference for Sn, about 0.1 eV per atom too far below white tin, the metal (against the real difference in Mehl et al., arXiv:2010.07168). So a metal's formation energy can be about 0.1 eV too high for each Sn atom, as our fit to measured intermetallics also finds, with a wide scatter. That changes its energy above the hull only where elemental Sn is a competing phase."], "structure": {"cell": {"a": 4.585, "b": 4.542, "c": 12.545, "beta": 100.51}, "sites": [["La", "2m", 0.1675, 0, 0.3337], ["Rh", "2n", 0.39, 0.5, 0.7772], ["Sn", "2m", 0.4415, 0, 0.8846], ["Sn", "2n", 0.0573, 0.5, 0.1164], ["Sn", "2n", 0.2846, 0.5, 0.5695]], "relaxed_in": "r²SCAN", "before_relaxation": {"source": "a calculated one from the Alexandria database", "space_group": "P2/m", "cell": {"a": 4.618, "b": 4.527, "c": 12.636, "beta": 100.42}, "sites": [["La", "2m", 0.1695, 0, 0.3343], ["Rh", "2n", 0.3927, 0.5, 0.7756], ["Sn", "2m", 0.439, 0, 0.8848], ["Sn", "2n", 0.0556, 0.5, 0.1166], ["Sn", "2n", 0.2838, 0.5, 0.5684]]}}, "values": {"formation_energy_eV_per_atom": -0.682, "energy_above_hull_meV_per_atom": 26, "cohesive_energy_eV_per_atom": 4.51, "band_gap_eV": 0.0, "states_at_fermi_level_per_eV_per_atom": 0.48, "unenhanced_sommerfeld_coefficient_mJ_per_K2_per_mol_of_atoms": 1.13, "density_g_per_cm3": 7.73, "volume_Å3_per_atom": 25.68, "magnetic_order": "none", "formation_energy_with_spin_orbit_eV_per_atom": -0.682, "band_gap_with_spin_orbit_eV": 0.0, "states_at_fermi_level_with_spin_orbit_per_eV_per_atom": 0.48, "dimensions_of_bonding": 3, "is_polar": false, "nearest_neighbours_Å": {"Rh–Sn": 2.56, "La–Sn": 3.44}, "neighbours": {"La": "10 Sn at 3.44 to 3.69 Å and 4 Rh (2 at 3.50 and 2 at 3.51 Å)", "Rh": "5 Sn (1 at 2.56, 2 at 2.63 and 2 at 2.64 Å) and 4 La (2 at 3.50 and 2 at 3.51 Å)", "Sn1": "2 Rh at 2.63 Å, 5 Sn (1 at 2.85, 2 at 3.22 and 2 at 3.23 Å) and 2 La at 3.54 Å", "Sn2": "2 Rh at 2.64 Å, 5 Sn (1 at 2.87, 2 at 3.22 and 2 at 3.23 Å) and 2 La at 3.51 Å", "Sn3": "1 Rh at 2.56 Å, 2 Sn at 2.86 Å and 6 La (4 at 3.44 and 2 at 3.69 Å)"}, "lowest_mixture_of_other_formulas": [{"formula": "La2RhSn4", "space_group": "Pnma", "share_of_atoms": 0.382, "formation_energy_eV_per_atom": -0.816, "structure_is_by_analogy": true}, {"formula": "La3Rh4Sn13", "space_group": "Pm-3n", "share_of_atoms": 0.364, "formation_energy_eV_per_atom": -0.616, "structure_is_from": "the Materials Project"}, {"formula": "LaRh2Sn4", "space_group": "Pnma", "share_of_atoms": 0.255, "formation_energy_eV_per_atom": -0.679, "structure_is_from": "the Materials Project"}], "energy_above_that_mixture_meV_per_atom": 26}, "notes_on_the_results": {"notes": ["The crystal's structure is within 0.1 Å of space group Cmmm.", "Another structure of this formula, one built by analogy with a form of LaRhGe₃, in space group I4mm, lies 20 meV per atom below the crystal. That structure has a formation energy of −0.702 eV per atom and 25.1 Å³ per atom, and is listed with 5 atoms in its primitive cell. On its own mesh of k-points, that structure's gap is zero in r²SCAN.", "No lower state came from starting with parallel or opposed spins."]}, "run_times": {"relaxation_and_ground_state": ["The learned potential PET-MAD, first guess at the structure, which DFT may not use (10 atoms): 15 s on 4 vCPUs (AMD EPYC).", "r²SCAN single point, 4 runs (10 atoms): from 18 s (144 k-points, light settings) to 26 s (140 k-points, light settings) on 4 vCPUs (Intel Xeon), summing to 81 s.", "r²SCAN single point, 8 runs (spin-polarised, light settings): from 6 s (10 atoms, 140 k-points) to 30 s (20 atoms, 72 k-points) on 16 vCPUs, summing to 2.4 min.", "r²SCAN relaxation, 2 runs (10 atoms): 27 s (140 k-points, 7 steps) and 39 s (336 k-points, 5 steps) on 16 vCPUs (Intel Xeon).", "r²SCAN single point with band energies (10 atoms, 168 k-points, bands at 258 k-points): 46 s on 16 vCPUs (Intel Xeon).", "r²SCAN single point with density of states (10 atoms, 80 k-points, 640-point k-mesh for the density of states): 51 s on 16 vCPUs (Intel Xeon).", "r²SCAN+SOC single point with density of states (10 atoms, 80 k-points, 640-point k-mesh for the density of states): 81 s on 16 vCPUs (Intel Xeon).", "Together these used 1.8 vCPU-hours."]}}